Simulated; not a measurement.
{"formula": "RbBiIn2Br6", "space_group": "R3", "property": "refractive index and optical absorption", "method": {"name": "r²SCAN with spin–orbit coupling, by independent particles, with the shift that would give HSE06's gap without the coupling, and without excitons, local fields or phonons", "program": "dft", "known_error": "In our tests it missed 15 measured gaps of compounds of Tl, Pb or Bi by 0.4 eV on average, mostly too low, and eight refractive indices were 4% too high."}, "notes": ["Each transition is smeared by 0.1 eV, which limits how well an onset is placed.", "The remaining notes are on the crystal's structure and ground state.", "Without spin–orbit coupling, the gap in r²SCAN+rVV10 of a compound of Pb, Bi or Po can be far wider than the real one, as it is in PbTe and Bi₂Te₃.", "With spin–orbit coupling a gap in r²SCAN+rVV10 is usually too narrow, so it needn't be nearer the real one than the gap without."], "caution": "The crystal's structure or ground state is in some doubt; see the notes after the results.", "structure": {"cell": {"a": 8.407, "c": 18.108}, "sites": [["Rb", "3a", 0, 0, 0], ["Bi", "3a", 0, 0, 0.4661], ["In", "3a", 0, 0, 0.2373], ["In", "3a", 0, 0, 0.7612], ["Br", "9b", 0.0106, 0.747, 0.363], ["Br", "9b", 0.008, 0.4012, 0.21]], "relaxed_in": "r²SCAN+rVV10", "starting_structure": "a calculated one from the Alexandria database"}, "values": {"refractive_index_at_long_wavelengths": 2.15, "electronic_permittivity": 4.62, "refractive_index_at_589_nm": 2.33, "refractive_index_at_589_nm_by_polarisation": {"across c": 2.35, "along c": 2.31}, "birefringence_at_long_wavelengths": 0.028, "birefringence_at_589_nm": 0.04, "abbe_number": null, "onset_of_direct_absorption_at_1_per_μm_eV": 2.43, "onset_above_band_gap_eV": 0.04, "onset_of_direct_absorption_at_10_per_μm_eV": 3.28, "direct_absorption_at_589_nm_per_μm": 0, "efficiency_of_an_ideal_solar_cell_0.5_μm_thick_by_direct_absorption_percent": 12.7}, "ground_state": {"method": "r²SCAN+rVV10", "program": "dft", "energy_above_hull_meV_per_atom": 118, "magnetic_order": "none"}, "notes_on_the_results": {"notes": ["Every transition is moved up by 0.40 eV, which without the coupling would make the least direct gap 3.15 eV, as in HSE06. The coupling narrows r²SCAN's least direct gap by 0.72 eV, to 2.02 eV, which the shift makes 2.43 eV. It narrows r²SCAN's band gap by 0.75 eV, and the same change turns the 3.14 eV in HSE06 into 2.39 eV.", "The polarisations' onsets lie close together: their spread, from where one reaches 1 per μm to where all do, is 0.05 eV.", "Up to 9 eV, the mean ε₂, smoothed by 0.1 eV, has peaks of 1.2 at 2.8 eV, 3.4 at 3.4 eV and 7.3 at 5.8 eV.", "The mean index rises by 0.2300 from 656 to 486 nm, for an Abbe number of 5.8, which doesn't count, since the crystal absorbs at or near those wavelengths.", "Sunlight (AM1.5G) offers 7.6 mA/cm² above the band gap of 2.39 eV, of which a film 500 nm thick on a mirror, with no reflection at its front, absorbs 6.6. With only the radiative loss of a perfect absorber with that gap, a film's efficiency would be 12.7%.", "Without the coupling, by the same functional and shift, absorption would reach 1 per μm at 3.20 eV, which is 0.06 eV above its band gap of 3.14 eV; the spread between polarisations would be 0.19 eV; the index at 589 nm would be 2.23; the Abbe number would be 11.9; a film's efficiency would be 2.7%.", "The remaining notes are on the crystal's structure and ground state.", "The crystal's relaxation moved far from the starting structure."]}, "run_times": {"this_property": ["r²SCAN single point, 2 runs (10 atoms): 4 s (3×3×3 k-mesh) and 8 s (98 k-points) on 4 vCPUs (AMD EPYC).", "r²SCAN single point with band energies, 2 runs (10 atoms, 3×3×3 k-mesh): 5 s (bands at 10 k-points) and 15 s (bands at 46 k-points) on 4 vCPUs (AMD EPYC).", "HSE06 single point with band energies (10 atoms, 3×3×3 k-mesh, bands at 4 k-points): 51 s on 16 vCPUs (Intel Xeon).", "r²SCAN+SOC single point with band energies (10 atoms, 3×3×3 k-mesh, with a search for the band edges over many further k-points): 12 s on 16 vCPUs (Intel Xeon).", "r²SCAN+SOC single point with independent-particle optics (10 atoms, 50 k-points, 1,350-point k-mesh for the optics, 218 bands): 8.7 min on 16 vCPUs (Intel Xeon).", "r²SCAN single point with independent-particle optics (10 atoms, 50 k-points, 1,350-point k-mesh for the optics, 109 bands): 80 s on 16 vCPUs (Intel Xeon).", "r²SCAN single point with independent-particle optics (10 atoms, 50 k-points, 109 bands, k·p interpolation between the k-points): 23 s on 4 vCPUs (AMD EPYC).", "Together these used 3.0 vCPU-hours."]}}